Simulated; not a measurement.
{"formula": "Mg2ZnAl2", "space_group": "C2/c", "property": "optical response and colour of a metal", "method": {"name": "r²SCAN", "program": "dft", "known_error": "In our tests on 21 metals, its reflectance near 633 nm missed the measured one by 4 percentage points in the median, but by 19 to 28 in copper, TiN and AuAl₂, and in an earlier test by 38 in VN."}, "notes": ["The spectrum is that of independent particles, without local fields or spin–orbit coupling. The free electrons' damping isn't calculated, but taken as 0.1 eV. The transitions between bands are smeared by 0.1 eV, and their lifetimes, which would smooth peaks and dips, are left out.", "A reflectance is a flat surface's at normal incidence, and the colour is that of its mirror reflection in daylight. They and ε are means over polarisations. The film is free-standing and has that mean ε, and the sunlight is AM1.5G. The sphere is far smaller than the wavelength, and a value for a range is a mean over photon energy.", "The lowest plasmon is taken as the first energy at which ε₁ rises through zero with an ε₂ under 2, or under 5 if that zero is sharp. The strongest peak of energy loss can lie far higher. Over 8 eV ε₁ often grazes zero, so the plasmon can be many eV wide, and another zero could have counted. Its energy hasn't been tested against measurement."], "structure": {"cell": {"a": 11.073, "b": 7.106, "c": 4.925, "beta": 95.09}, "sites": [["Mg", "8f", 0.0999, 0.1669, 0.0245], ["Zn", "4e", 0, 0.5065, 0.25], ["Al", "8f", 0.2002, 0.4131, 0.5327]], "relaxed_in": "r²SCAN", "starting_structure": "a calculated one from the Alexandria database"}, "values": {"unscreened_plasma_energy_of_free_electrons_eV": 5.46, "least_unscreened_plasma_energy_over_polarisations_eV": 4.56, "polarisation_of_plasmon_and_onset": "in the direction in which the crystal conducts best", "lowest_plasmon_eV": 12.79, "interband_onset_eV": null, "reflectance_percent": {"450 nm": 80, "550 nm": 78, "633 nm": 78, "650 nm": 77}, "permittivity_at_633_nm": {"ε1": -25, "ε2": 31}, "interband_ε2": {"0.5 eV": 124, "0.75 eV": 101, "1 eV": 87, "1.25 eV": 62, "1.5 eV": 44, "2 eV": 29, "3 eV": 9.6, "5 eV": 1.8}, "plasmonic_quality_−ε1/ε2_at_633_nm": 0.83, "colour_CIELAB": {"L*": 91, "a*": 0, "b*": -1, "C*": 1}, "sunlight_absorbed_by_an_opaque_piece_percent": 21, "daylight_through_a_10_nm_film_percent": 12, "width_of_hyperbolic_range_eV": 0.0, "absorption_of_a_small_sphere_in_water_um2_per_um3": {"400 to 700 nm": 6.8, "700 to 1350 nm": 2.0}, "mean_interband_ε2_from_800_to_2500_nm": 81}, "ground_state": {"method": "r²SCAN", "program": "dft", "energy_above_hull_meV_per_atom": 90, "magnetic_order": "none"}, "notes_on_the_results": {"notes": ["The free electrons' plasma energy is 5.46 eV (6.3 at 17° from c, 5.4 at 12° from a and 4.6 along b). The plasmon is given for light polarised in the direction in which the crystal conducts best. With the transitions between bands, the lowest plasmon lies at 12.79 eV, where that polarisation's ε₁ rises through zero and ε₂, with the free electrons' part, is 0.17.", "For light polarised in the direction in which the crystal conducts best, the ε₂ of the transitions between bands is already over 1 at 0.3 eV, the lowest energy that is looked at, so no onset is given. A clear window, in which it stays under 1 just above the plasmon, is looked for only where the plasmon lies under 5 eV.", "At 633 nm, by axis, ε is −35 + 20i perpendicular to the ab plane, −23 + 33i along b and −18 + 39i along a. Depending on the polarisation, the reflectance runs from 72 to 85%, a contrast of 13 points.", "The absorption of a small sphere of it in water has no strong, clear peak between 0.5 and 5 eV, but rises to 89 μm² per μm³ by 5 eV. The sphere's plasmon needs ε₁ near −3.5 and a small ε₂.", "From 0.54 eV to 0.89 eV, ε₁ is negative for one polarisation and positive for another. But to count as hyperbolic it has to be larger in size than ε₂ in both, and no such range is 0.05 eV wide. Within that stretch it comes nearest at 0.72 eV, where ε is −73 + 141i nearly perpendicular to the ab plane and 20 + 93i along b."]}, "run_times": {"this_property": ["r²SCAN single point with independent-particle optics (10 atoms, 320 k-points, 80-point k-mesh for the optics, 97 bands, k·p interpolation between the k-points): 22 s on 16 vCPUs (AMD EPYC)."]}}